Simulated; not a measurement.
{"formula": "Zn4Te3Se", "space_group": "P-43m", "property": "lattice thermal conductivity", "of": {"temperature_K": 600}, "method": {"name": "the phonons' Boltzmann equation with three-phonon, four-phonon and isotope scattering, and wave-like tunnelling between branches, on forces from r²SCAN+rVV10", "program": "The DFT code, phono3py 4.13 and FourPhonon 1.3, with our own scripts for the force constants", "known_error": "In our test of r²SCAN near 300 K on 44 crystals that are bonded in three dimensions, it lay typically 13% above single crystals' measured values and 50% above polycrystals', and one in ten was off by a factor of 2."}, "notes": ["The conductivity is the ordered model's. Scattering by disorder is left out, so the disordered alloy's may be several times lower, above all where it mixes unlike masses.", "The conductivity is a mean over directions, for the perfect lattice as it is at 0 K, whether or not that survives to this temperature.", "The force constants were fitted to the forces in 78 randomly displaced supercells, with Born charges found by perturbation theory with r²SCAN.", "The strongest bonds set the cubic forces' share, which says little of a loosely held atom.", "The carriers' medians are weighted by the heat that each mode carries, and that of the free path needn't be the product of the other two. These medians follow whichever modes still carry the heat, so more scattering can raise them.", "Branches are counted from the lowest at each wavevector.", "The phonons' mesh has 1,331 wavevectors, and a listed mode's share of the heat is that of all its equivalent wavevectors together. The modes nearest Γ also stand for the longer waves that the mesh misses, so their shares, and those of the lowest frequencies, depend on the mesh. The four-phonon rates are sampled at random, so the lifetime and share of a mode that is scattered mostly that way can be far off.", "Tunnelling between branches is in the conductivity, and is left out of the shares of the heat and of the medians. Tunnelling isn't calculated again for any figure in grains, with one isotope or without four-phonon scattering.", "The grains' walls are taken to scatter every phonon.", "Wavevectors q are in the reciprocal axes of the conventional cell.", "The values leave out spin–orbit coupling.", "The remaining notes are on the crystal's structure and ground state.", "The gap in r²SCAN+rVV10 is typically 20 to 30% too narrow, by our tests.", "With spin–orbit coupling a gap in r²SCAN+rVV10 is usually too narrow, so it needn't be nearer the real one than the gap without."], "values": {"conductivity_W_per_m_K": 5.8, "isotopically_pure_conductivity_W_per_m_K": 5.9, "conductivity_in_100_nm_grains_W_per_m_K": 3.2, "lattice_thermal_diffusivity_mm2_per_s": 3.8, "isochoric_heat_capacity_MJ_per_m3_K": 1.54, "heat_carriers": {"median_free_path_nm": 95, "median_speed_km_per_s": 2.1, "median_lifetime_ps": 47, "percent_of_heat_capacity_that_carries_half_the_heat": 1.0}, "frequency_below_which_heat_is_carried_cm-1": {"50%": 34, "90%": 83}, "percent_of_heat_by_frequency_cm-1": {"0 to 20": 19, "20 to 40": 40, "40 to 60": 21, "60 to 80": 9, "80 to 100": 5, "100 to 120": 2, "over 120": 3}, "percent_of_heat_by_branch": {"1": 31, "2": 26, "3": 20, "4": 2, "5": 2, "6": 3, "7 to 24": 16}, "modes_that_carry_the_most_heat": [{"branch": 3, "at": "q = (1/11, 1/11, 0)", "equivalent_wavevectors": 12, "frequency_cm-1": 29, "speed_km_per_s": 3.9, "lifetime_ps": 85, "percent_of_heat": 6.4}, {"branch": 3, "at": "q = (1/11, 0, 0)", "equivalent_wavevectors": 6, "frequency_cm-1": 19, "speed_km_per_s": 3.7, "lifetime_ps": 120, "percent_of_heat": 4.8}, {"branch": 2, "at": "q = (1/11, 0, 0)", "equivalent_wavevectors": 6, "frequency_cm-1": 12, "speed_km_per_s": 2.4, "lifetime_ps": 250, "percent_of_heat": 4.0}, {"branch": 1, "at": "q = (1/11, 0, 0)", "equivalent_wavevectors": 6, "frequency_cm-1": 12, "speed_km_per_s": 2.4, "lifetime_ps": 250, "percent_of_heat": 4.0}, {"branch": 1, "at": "q = (2/11, 1/11, 0)", "equivalent_wavevectors": 24, "frequency_cm-1": 21, "speed_km_per_s": 2.2, "lifetime_ps": 88, "percent_of_heat": 3.5}, {"branch": 2, "at": "q = (2/11, 1/11, 0)", "equivalent_wavevectors": 24, "frequency_cm-1": 28, "speed_km_per_s": 2.2, "lifetime_ps": 71, "percent_of_heat": 2.7}, {"branch": 1, "at": "q = (2/11, 1/11, 1/11)", "equivalent_wavevectors": 24, "frequency_cm-1": 24, "speed_km_per_s": 2.0, "lifetime_ps": 87, "percent_of_heat": 2.7}, {"branch": 2, "at": "q = (2/11, 1/11, 1/11)", "equivalent_wavevectors": 24, "frequency_cm-1": 25, "speed_km_per_s": 1.9, "lifetime_ps": 98, "percent_of_heat": 2.5}], "heat_capacity_weighted_anharmonic_linewidth_percent_of_frequency": 2.8, "that_linewidth_without_four_phonon_scattering_percent": 1.3, "cubic_forces_at_classical_thermal_displacements_percent_of_harmonic": 29, "four_phonon_percent_of_heat_carrying_phonons_scattering": 28, "tunnelling_percent_of_conductivity": 3}, "structure": {"cell": {"a": 5.974}, "sites": [["Zn", "4e", 0.2406, 0.2406, 0.2406], ["Te", "3c", 0, 0.5, 0.5], ["Se", "1a", 0, 0, 0]], "relaxed_in": "r²SCAN+rVV10", "starting_structure": "an ordered model of a disordered alloy, made by putting other elements into a structure from the Materials Project or the Crystallography Open Database and relaxing it with the learned potential PET-OMat"}, "ground_state": {"method": "r²SCAN+rVV10", "program": "dft", "energy_above_hull_meV_per_atom": 18, "magnetic_order": "none"}, "notes_on_the_results": {"notes": ["The conductivity would be 44% higher without four-phonon scattering, and 1% lower in the relaxation-time approximation.", "Our own correction for the longest sound waves, which phono3py's mesh samples poorly, gives 11% of the conductivity.", "A separate calculation of its harmonic spectrum, by frozen waves, found no imaginary mode at its own wavevectors."]}, "run_times": {"this_property": ["Drawing of randomly displaced supercells: 1 s on 4 vCPUs (Intel Xeon).", "r²SCAN+rVV10 single point, 56 runs: from 6 s (32 atoms, 2×2×2 k-mesh) to 25 s (40 atoms, 18 k-points) on 16 vCPUs (AMD EPYC), summing to 10 min.", "r²SCAN+rVV10 single point, 26 runs: from 11 s (24 atoms, 2×2×2 k-mesh) to 25 s (32 atoms, 6 k-points) on 4 vCPUs (AMD EPYC), summing to 7.9 min.", "r²SCAN DFPT permittivity and Born charges with their ground state (8 atoms, 5×5×5 k-mesh, 5×5×5 k-mesh for the density and further k-points of its own for the field's response): 55 s on 4 vCPUs (AMD EPYC).", "phono3py and FourPhonon, phonon Boltzmann transport with three-phonon scattering and randomly sampled four-phonon processes, after a fit of force constants to given forces (8 atoms, 1,331 three-phonon q-points): 63 s on 16 vCPUs (Intel Xeon).", "Together these used 3.6 vCPU-hours."]}}